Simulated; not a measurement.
{"formula": "Ag2Ni3(HPO4)(PO4)2", "space_group": "Ima2", "property": "Bader charges", "method": {"name": "r²SCAN+U (U = 2.4 eV on Ni), with Bader's analysis of the density", "program": "our DFT code", "known_error": "In our tests on over 100 crystals, our DFT code's and VASP's mean charges of an element differed by 0.01 e in the median, and by about 0.3 e at most, in perchlorates, where our DFT code's match a calculation with all the electrons."}, "notes": ["Sites are numbered by element in the order of the structure's list, and are given only where an element's atoms differ by 0.05 e or more.", "A Bader charge is not an oxidation state: in a salt it's usually smaller, and in an alloy it also counts how the atoms share the space.", "Our own script averages the atoms' charges, and gives any maximum of the density on a bond between two like atoms of a non-metal or metalloid to those atoms.", "The remaining notes are on the crystal's structure and ground state.", "In our tests on oxides of divalent Mn or Ni, the gap in r²SCAN with a U was mostly too narrow, by up to 1.8 eV.", "r²SCAN+U can choose the wrong magnetic order, or give one to a crystal that really has none."], "caution": "The crystal's structure or ground state is in some doubt; see the notes after the results.", "values": {"mean_charges_e": {"Ag": 0.73, "Ni": 1.41, "H": 0.66, "P": 3.84, "O": -1.49}, "charges_of_unlike_sites_e": {"O1": -1.42, "O2": -1.5, "O3": -1.46, "O4": -1.47, "O5": -1.51, "O6": -1.52, "O7": -1.52}, "mean_basin_volumes_Å3": {"Ag": 19.0, "Ni": 9.0, "H": 1.4, "P": 2.9, "O": 12.8}}, "structure": {"cell": {"a": 13.283, "b": 6.511, "c": 10.575}, "sites": [["Ag", "4a", 0, 0, 0], ["Ag", "4b", 0.25, 0.0903, 0.0019], ["Ni", "4a", 0, 0, 0.4997], ["Ni", "8c", 0.1282, 0.7471, 0.7566], ["H", "4b", 0.25, 0.5406, 0.1878], ["P", "4b", 0.25, 0.5626, 0.9902], ["P", "8c", 0.0741, 0.2472, 0.2482], ["O", "4b", 0.25, 0.6694, 0.1352], ["O", "4b", 0.25, 0.7404, 0.8942], ["O", "8c", 0.0025, 0.7129, 0.8608], ["O", "8c", 0.005, 0.713, 0.1395], ["O", "8c", 0.1361, 0.0584, 0.2136], ["O", "8c", 0.1383, 0.0654, 0.78], ["O", "8c", 0.1548, 0.0617, 0.4907]], "relaxed_in": "r²SCAN+U (U = 2.4 eV on Ni)", "starting_structure": "a calculated one from the Open Quantum Materials Database"}, "ground_state": {"method": "r²SCAN+U", "program": "our DFT code", "energy_above_hull_meV_per_atom": 42, "magnetic_order": "antiferromagnetic", "kind_of_order_is_decided_in_this_method": false}, "notes_on_the_results": {"notes": ["The remaining notes are on the crystal's structure and ground state.", "The magnetic order is undecided, since the lowest states are too close to rank with confidence."]}, "run_times": {"this_property": ["Our DFT code, r²SCAN+U single point with Bader charges (42 atoms, 96 k-points, spin-polarised): 3.2 min on 16 vCPUs (AMD EPYC)."]}}